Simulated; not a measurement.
{"formula": "Rb2KCeCl8", "space_group": "P-1", "property": "band gap", "method": {"name": "HSE06, without phonons or spin–orbit coupling", "program": "dft", "known_error": "We have no test on such magnets, and in our tests on 44 magnetic insulators of 3d metals HSE06 missed the measured gap by 0.7 eV on average."}, "notes": ["The least direct gap is taken within one spin.", "Coordinates of k are in the reciprocal axes of the conventional cell.", "The remaining notes are on the crystal's structure and ground state.", "r²SCAN+rVV10 can choose the wrong magnetic order, or give one to a crystal that really has none."], "caution": "The crystal's structure or ground state is in some doubt; see the notes after the results.", "structure": {"cell": {"a": 5.851, "b": 7.273, "c": 9.104, "alpha": 88.99, "beta": 71.14, "gamma": 90.42}, "sites": [["Rb", "2i", 0.3633, 0.5031, 0.2948], ["K", "1a", 0, 0, 0], ["Ce", "1b", 0, 0, 0.5], ["Cl", "2i", 0.1871, 0.5942, 1.0024], ["Cl", "2i", 0.1764, 0.7344, 0.6252], ["Cl", "2i", 0.1972, 0.2479, 0.6268], ["Cl", "2i", 0.362, 0.0048, 0.2338]], "relaxed_in": "r²SCAN+rVV10", "starting_structure": "a calculated one from the Alexandria database"}, "values": {"band_gap_eV": 2.33, "gap_type": "between opposite spins", "valence_top_at": "zone-boundary point k = (0, 0, 0.5)", "conduction_bottom_at": "zone-boundary point k = (0.5, 0, 0)", "least_direct_gap_eV": 2.38, "least_direct_gap_at": "zone-boundary point k = (0, 0, 0.5)", "sizes_of_the_largest_moments_within_atomic_spheres_μB": {"Cl": 0.41}}, "ground_state": {"method": "r²SCAN+rVV10", "program": "dft", "energy_above_hull_meV_per_atom": 72, "band_gap_eV": 1.02, "magnetic_order": "ferromagnetic", "kind_of_order_is_decided_in_this_method": false}, "notes_on_the_results": {"notes": ["The valence top is in the majority spin, and the conduction bottom in the other.", "The remaining notes are on the crystal's structure and ground state.", "The crystal's relaxation moved far from the starting structure.", "The magnetic order is undecided, since the lowest states are too close to rank with confidence."]}, "run_times": {"this_property": ["HSE06 single point with band energies (12 atoms, 32 k-points, bands at 4 k-points, spin-polarised): 6.0 min on 16 vCPUs (AMD EPYC)."]}}